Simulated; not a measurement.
{"formula": "Sr2Au5Si3", "space_group": "Ibam", "property": "relaxed structure and formation energy", "method": {"name": "r²SCAN", "program": "our DFT code", "known_error": "On alloys and other crystals with few anions or none in our tests, it missed measured formation enthalpies by 0.05 eV per atom and volumes by 1.5% on average. Its competing phases and elements may have used any of our builds. Put on one zero, their energies agreed within 0.13 meV per atom in nine of ten, but about one magnetic run in fifty ended in another state."}, "notes": ["A learned potential took the relaxation's first steps, and DFT finished it. No distortion of lower symmetry was looked for, except any that an order of spins or orbitals brings, so the crystal may be unstable against one.", "The values with spin–orbit coupling rest on a further run, with no atom moved. All the others leave it out. In our tests on six compounds, our DFT code and VASP differed by 0.01 eV per atom on average in the coupling's effect on the formation energy.", "The hull is built from a list of measured and predicted phases of these elements, in the same method. Most of those were relaxed by a learned potential and then loosely by DFT, which in a few left the potential's cell as it was.", "In our tests the cohesive energies of 22 transition metals missed by 0.4 eV per atom on average, and a compound carries its elements' errors in proportion.", "The states at the Fermi level are averaged over about 0.1 eV.", "A label such as Au1 counts that element's sites, in the structure's order.", "The formation energy is relative to fcc Sr (ferromagnetic in r²SCAN, unlike the real metal; the moments lower that metal by about 8 meV per Sr atom), fcc Au and diamond Si.", "Our list of phases has no other structure of this formula, so none was compared."], "values": {"formation_energy_eV_per_atom": -0.536, "energy_above_hull_meV_per_atom": 32, "cohesive_energy_eV_per_atom": 4.01, "band_gap_eV": 0.0, "states_at_fermi_level_per_eV_per_atom": 0.34, "unenhanced_sommerfeld_coefficient_mJ_per_K2_per_mol_of_atoms": 0.8, "density_g_per_cm3": 9.99, "volume_Å3_per_atom": 20.67, "magnetic_order": "none", "formation_energy_with_spin_orbit_eV_per_atom": -0.559, "band_gap_with_spin_orbit_eV": 0.0, "states_at_fermi_level_with_spin_orbit_per_eV_per_atom": 0.35, "dimensions_of_bonding": 3, "is_polar": false, "nearest_neighbours_Å": {"Au–Si": 2.45, "Sr–Au": 3.26}, "neighbours": {"Sr": "10 Au at 3.26 to 3.55 Å and 6 Si (3 at 3.40, 2 at 3.42 and 1 at 3.45 Å) [1 more Si at 3.91 Å]", "Au1": "4 Si at 2.58 Å, 4 Au (2 at 3.01 and 2 at 3.15 Å) and 4 Sr at 3.45 Å", "Au2": "2 Si at 2.51 Å (110° apart), 5 Au (2 at 2.88, 1 at 3.01 and 2 at 3.15 Å) and 4 Sr (2 at 3.32 and 2 at 3.46 Å) [1 more Si at 3.37 Å]", "Au3": "3 Si (1 at 2.45 and 2 at 2.52 Å), 2 Au at 2.88 Å and 4 Sr (1 at 3.26, 2 at 3.37 and 1 at 3.55 Å)", "Si1": "4 Au at 2.52 Å, 2 Si at 3.15 Å and 4 Sr at 3.42 Å [2 more Au at 3.37 Å]", "Si2": "5 Au (1 at 2.45, 2 at 2.51 and 2 at 2.58 Å) and 4 Sr (3 at 3.40 and 1 at 3.45 Å) [1 more Sr at 3.91 Å]"}, "lowest_mixture_of_other_formulas": [{"formula": "SrAu3Si", "space_group": "P4/nmm", "share_of_atoms": 0.8, "formation_energy_eV_per_atom": -0.606, "structure_is_by_analogy": true}, {"formula": "Sr2AuSi3", "space_group": "Fmmm", "share_of_atoms": 0.12, "formation_energy_eV_per_atom": -0.692, "structure_is_from": "OQMD"}, {"formula": "Si", "share_of_atoms": 0.08}], "energy_above_that_mixture_meV_per_atom": 32}, "structure": {"cell": {"a": 10.279, "b": 12.767, "c": 6.301}, "sites": [["Sr", "8j", 0.2482, 0.3711, 0], ["Au", "4a", 0, 0, 0.25], ["Au", "8g", 0, 0.2357, 0.25], ["Au", "8j", 0.1339, 0.6094, 0], ["Si", "4b", 0.5, 0, 0.25], ["Si", "8j", 0.1287, 0.1224, 0]], "relaxed_in": "r²SCAN", "before_relaxation": {"source": "a calculated one from the Alexandria database", "space_group": "Ibam", "cell": {"a": 10.346, "b": 12.859, "c": 6.369}, "sites": [["Sr", "8j", 0.2483, 0.3704, 0], ["Au", "4a", 0, 0, 0.25], ["Au", "8g", 0, 0.2369, 0.25], ["Au", "8j", 0.1349, 0.6085, 0], ["Si", "4b", 0.5, 0, 0.25], ["Si", "8j", 0.1277, 0.1222, 0]]}}, "notes_on_the_results": {"notes": ["The relaxed crystal is itself among the listed phases, one from Alexandria.", "No lower state came from starting with parallel spins."]}, "run_times": {"relaxation_and_ground_state": ["The learned potential PET-MAD, first guess at the structure, which DFT may not use (20 atoms): 15 s on 4 vCPUs (AMD EPYC).", "Our DFT code, r²SCAN single point, 2 runs (20 atoms): 41 s (96 k-points, light settings) and 44 s (24 k-points, spin-polarised) on 4 vCPUs (Intel Xeon).", "Our DFT code, r²SCAN single point, 3 runs (20 atoms): from 20 s (96 k-points, spin-polarised, light settings) to 46 s (256 k-points) on 16 vCPUs (Intel Xeon), summing to 95 s.", "Our DFT code, r²SCAN relaxation (20 atoms, 96 k-points, 5 steps): 27 s on 16 vCPUs (Intel Xeon).", "Our DFT code, r²SCAN single point with band energies (20 atoms, 135 k-points, bands at 116 k-points): 58 s on 16 vCPUs (Intel Xeon).", "Our DFT code, r²SCAN single point with density of states (20 atoms, 45 k-points, 360-point k-mesh for the density of states): 50 s on 16 vCPUs (Intel Xeon).", "Our DFT code, r²SCAN+SOC single point with density of states (20 atoms, 45 k-points, 360-point k-mesh for the density of states): 80 s on 16 vCPUs (Intel Xeon).", "Together these used 89 vCPU-minutes."]}}